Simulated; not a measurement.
{"film": "NiAl", "face": "NiAl(110)", "precursor": "NiCp(NO)", "co_reactants": ["Al(CH3)2Cl", "H2"], "abbreviations": {"CpH": "cyclopentadiene, C5H6", "Cp": "cyclopentadienyl, C5H5"}, "about": "A calculated cycle of thermal atomic layer deposition (ALD), in growth on one face of the film itself, so it says nothing of nucleation on another material. Its values are calculated, and use a measurement only where they say so. The precursor and the process may never have been tried, and volatility wasn't calculated. * marks an adsorbed species, (g) a gas and (s) a solid. Formulas show which atoms are joined, and no multiple bonds.", "caveat": "In rev-vdW-DF2's tests of this slab with Cl, CO and an adatom, a finer k-mesh than the energies' moved an energy of adsorption by up to 0.02 eV (1.2%), a wider cell (where the site was the same) by 0.01 eV (1.1%), and more held layers by 0.04 eV (2.9%), where the percentages are of those energies' mean size.", "series": ["Thermal ALD on NiAl(110) with Al(CH3)2Cl and then H2, in which the metal's precursor changes", "Thermal ALD on NiAl(110) from NiCp(NO), in which the co-reactant changes", "Thermal ALD from NiCp(NO) and Al(CH3)2Cl and then H2, in which the film or its face changes"], "conditions": "NiCp(NO) at 10 Pa for 2 s, then Al(CH3)2Cl at 100 Pa for 10 s, then H2 at 100 Pa for 10 s, each followed by 5 s in vacuum. Single Al(CH3)2Cl units are in equilibrium with larger molecules, which are taken to land as such units with no barrier.", "method": {"slab": "The slab was cut from the crystal at rev-vdW-DF2's lattice (a = 2.881 Å), and is 6.2 Å thick, with its lowest 50% of atoms held and Al and Ni outermost. In rev-vdW-DF2 it had the lowest surface energy of 8 endings of 5 low-index faces that aren't polar, each in its smallest cell, at chemical potentials midway between those of the film's equilibria with its two neighbouring solids.", "dft": "Plane-wave PAW DFT in our DFT code. Each adsorbed fragment and each step was calculated alone on a slab about 11 to 14 Å wide. Learned potentials proposed poses and paths, and rev-vdW-DF2 gave the structures and the adsorbates' harmonic vibrations. r²SCAN+rVV10, optB88-vdW and RPBE are single points on those. optB88-vdW is close kin to rev-vdW-DF2, so their agreement shows little. RPBE has no dispersion, and can leave a molecule unbound on those structures, which acts as a false barrier to its landing, so its kinetics means little for bulky precursors.", "network": "The steps were listed by rule: the loss of each ligand, the scissions of small fragments, chosen transfers of H and of ligands, and the ways to volatile products. A step outside that list may be faster. A metal complex or silane that any of our cycles doses is taken only in the pose in which it lands, even where a step makes it on the face. Some have a form that is lower by 0.2 to about 2 eV, so such a step can be far too slow. A larger ligand breaks down only by the one or two routes that a rough search with the learned potential PET-MAD found easiest, and takes H in one order. That choice matters: for one Ru precursor, adding other cycles' carbon fragments cut the growth 7 to 600 times, and the precursor's own deposition thousands of times. The co-reactant by itself runs on all this cycle's steps, which depend on the precursor's ligands, so its own deposit, and whether growth counts as self-limited, can differ greatly between cycles on one face.", "rates": "Harmonic transition-state theory, on the adsorbates' own modes less a saddle's lowest, with those under 50 cm⁻¹ raised to that, and ideal gases with their full entropy. There's no tunnelling, and equivalent paths count once. Diffusion and a molecule's landing in its adsorbed state are assumed to have no barrier. An atom joins or leaves a solid, with no barrier, as a bare adatom. On a flat face a lone one usually lies well above the solid, so the last ligand may leave more easily at a real step or island. A metal atom can also do so with one of the face's O, as at a kink, and in a further run with one halogen. Either can give etching, which may or may not be real. Where DFT's layers of a compound film's own elements, or of Al or Zn, gather into islands, atoms also pass straight between those and the solids, which can speed etching as well as growth, though a step's values are a lone adatom's. Other atoms first have to leave theirs.", "simulation": "Our own mean-field rate equations, with 15 sites a nm² and nothing fitted to measurements, ran from the clean face for up to 100 cycles. Residues can go on building up for thousands, so even a growth that isn't marked as still changing may later fall, or stop. By-products never return, one with a metal, Si or B but no C or H leaves no faster than its vapour pressure in that functional allows (where it isn't also a reactant, and the calculated solids and 100 Pa of O2 can make it up; RPBE's is often many powers of ten above the others', and can give false etching), and the face keeps its structure. In a cycle, residues stay on top and block the face, and a solid that their chemical potentials favour is only noted. The precursor was also run by itself, on the steps that all its cycles on this face share, and once more with its metal's carbides, nitrides, oxides and phosphides free to grow and one atomic layer of the film within reach. Any carbon of its own can also become graphite, with no barrier, in a third such run, and in no other. In those three its own O, and its N except on a nitride, are crowded as its other fragments are. No other solid has a surface of its own, so the model can miss the growth of an oxide that ends a real window. The cycles ended sooner only where they repeated exactly, or were very slow to integrate. Any others are marked as still changing if their deposit varied by over 5% plus 0.005 atoms a nm² in the last 30, unless they swing. A swing's mean can depend on the time steps. The metal and each calculated compound of the film's two elements can grow, with no barrier to nucleation or to mixing, though a bare metal atom reaches a compound only through its pure solid, and one atomic layer of the earlier film can react in each cycle, or in the whole of a reactant's run by itself. Many windows rest on that depth. Bare foreign adatoms that are under 1e-20 a site name no solid, unless the face also holds islands of them, or bare carbon chains.", "crowding": "A fragment's binding weakens as in DFT's layers of it, or of one with the same two or more atoms other than H, and steeply beyond the densest, which a small cell can make too sharp for a large ligand. Any other, and NH3, is raised by the layer's spreading pressure times its van der Waals footprint, and if it's volatile by at most its binding. Any attraction in DFT's layers is left out, unless single atoms gather into islands. A gas with a calculated vapour pressure counts as volatile above 1e-4 Pa, a sharp switch that can itself start or stop the growth. Only this cycle's own layers lend their curves, so another cycle on this face may crowd the same fragment differently. A molecule that may lie on top of the layer takes almost no room, so one that evaporates slowly can pile up past a layer. A metal complex's saddle is raised as its reactants are, and any other by the mean of its two sides. There are no hydrogen bonds between unlike species, so NH3 and H2O are hindered too much. In 5678 of our rev-vdW-DF2 calculations of a fragment or a saddle in a layer of another, made after this rule was chosen, the mean rise was 0.52 eV, and 0.80 eV by this rule, whose mean error was 0.50 eV (77% of the rises' mean size). 40% of those layers were of O, CO, Cl or F, and 75% on pure metals. A full layer can jam, since a step's products need their whole size in it, which can give a false lack of growth. Growth can be very sensitive to those sizes: making one residue 7% smaller cut one cycle's a hundredfold, and giving fragments that differ only in H their own sizes, in place of one, moved some onsets by over 200 K, in several functionals alike. The model also assumes that H crowds only H, that bare metal atoms crowd only each other, that a co-reactant's own O, N, halogen, Si, B, Al or Zn species crowd only each other (but for O beside a halide or oxide precursor), and that all the rest crowd each other. In DFT's layers those groups do crowd each other. The assumption stands in for a real layer's defects and for reactions on top of it, so the groups' amounts can add up to more than a real face holds. One further run has a single group. Where a layer was calculated in two cells, and its lone fragment binds more strongly in the wider one than in the narrower, that gain is left out, as is any smaller repulsion."}, "checks_against_measurements": ["This model missed our pass mark against published processes (70% of each outcome right, and temperatures within 50 K, better than guessing their median and 75% in order). So did an earlier version, whose cases guided its changes. It ran at its own doses, on flat faces, and is fitted to no case, but wasn't built blind to any. Growth counted, self-limited or not, at any temperature that the paper tried, unless one foreign solid stayed favoured. The figures are rev-vdW-DF2's. Its new cases are too few for a pass. Of 6 processes that grew the metal, it grew it in 3, but all of those are just old cases with one more dose. In 6 that grew an oxide or a nitride, it grew no metal, but nothing else either. For 7 precursors, its temperatures of decomposition were a mean 219 K from the published ones (42% of the absolute temperature; +162 K with its sign), or 120 K (23%; +40 K) if their carbon can become graphite, against 85 K for guessing their median. Many of the published ones are only upper bounds, and one is disputed. On the old cases, which are no test of the changes, it grew the metal in 19 of the 24 that did (RPBE in 4, and rev-vdW-DF2 in 2 if every adsorbate crowds every other), and wrongly in 3 of the 11 that didn't. It was off by 78 K (16%; +58 K) in 18 lowest reported temperatures of growth, against 47 K for guessing, and by 267 K (50%; +255 K) in 8 of decomposition, or 126 K (24%; +37 K) with graphite, against 86 K. Temperatures outside 50 to 650 °C count as those ends, and without graphite 9 of the 15 precursors didn't decompose below 650 °C. Most of the processes that grew the metal burn the ligands of Ru, Rh or Ir, and none confirms the model's growth from a chloride, or of a silicide or an aluminide.", "Against the tabulated enthalpies of 26 whole reactions of 12 precursors (halides, carbonyls and RuO₄), for each molecule of precursor, the mean absolute error was 1.57 eV (47% of the mean size) in rev-vdW-DF2, 1.59 (47%) in r²SCAN+rVV10, 1.94 (57%) in optB88-vdW and 1.76 (52%) in RPBE. Every one was too far uphill in every method, so the methods' spread doesn't show this error. VASP repeated three of them in all but RPBE, and was a further 0.05 to 0.36 eV uphill (2% to 13% of the error). In rev-vdW-DF2, 93 differences between them of over 0.3 eV (5.1 on average) were 15% off, and 95% had the right sign. So rev-vdW-DF2 missed our pass mark (0.5 eV and 15%). For 3 that burn two precursors' ligands, the mean absolute error was 5.53 eV (8.9% of the mean size) in rev-vdW-DF2, 4.46 (7.1%) in r²SCAN+rVV10, 5.67 (9.1%) in optB88-vdW and 4.88 (7.8%) in RPBE. So rev-vdW-DF2 missed our pass mark (the same).", "Against 15 barriers of small molecules on Ru, Rh, Ir and NiAl, derived from measurements (three are those of functionals that match molecular beams, one of them RPBE), the mean absolute error was 0.41 eV (46% of the mean size) in rev-vdW-DF2, 0.50 (55%) in r²SCAN+rVV10, 0.35 (39%) in optB88-vdW and 0.16 (18%) in RPBE. On average rev-vdW-DF2 put the 7 from the gas 0.56 eV (77%) too low, the 5 splittings on the surface 0.29 eV (31%) too low and the 3 recombinations 0.28 eV (22%) too high. In rev-vdW-DF2, 29 differences between them of over 0.2 eV (0.87 on average) were 58% off, and 86% had the right sign. So rev-vdW-DF2 missed our pass mark (0.2 eV and 25%, with differences under 50% off and 85% right in sign). RPBE met it. Trends between faces are barely tested. No measured case had a halogen, a precursor or a large ligand, or was on Mo or a silicide.", "Against 9 binding energies of H, O and small molecules on Ru, Rh and Ir, derived from measurements, the mean absolute error was 0.33 eV (29% of the mean size) in rev-vdW-DF2, 0.49 (43%) in r²SCAN+rVV10, 0.33 (29%) in optB88-vdW and 0.29 (25%) in RPBE. In rev-vdW-DF2, all of them were too strong. RPBE's error is mostly that of NH₃ and two alkanes, which it binds too weakly or not at all. In rev-vdW-DF2, 7 differences between them of over 0.2 eV (0.61 on average) were 25% off, and 100% had the right sign. So rev-vdW-DF2 missed our pass mark (0.2 eV and 25%, with differences under 50% off and 85% right in sign). Trends between faces are barely tested. No measured case had a halogen, a precursor or a large ligand, or was on Mo or a compound."], "this_network": {"fragments": 107, "steps": {"with a saddle": 145, "with no saddle on their lowest proposed path": 8, "dropped, since a fragment of theirs falls apart by itself": 2}, "layers": 23}, "how_steps_are_given": "Each functional's list is the reaction energy and the barrier (electronic, in eV), and log10 of the rate constant per second at 200, 300 and 400 °C. All are for the bare face, and count from reactants that lie apart, so crowding changes them. A rate is the constant times each reactant's coverage, and a landing's is for one site at its dose's pressure. The bonds and the prefactor are rev-vdW-DF2's, and the prefactor goes with the electronic barrier at 300 °C. The lists of fastest steps rank only scissions, chosen transfers and desorption, and not additions or most other reverse steps, which may be faster.", "cycle": {"simulation": "rev-vdW-DF2's at 425 °C", "outcome": "self-limited growth, off the film's composition, with solid Al2O3 favoured", "its last cycle's balance for each Ni atom, to two figures, without traces but with side reactions, which an endless supply of gas can make huge": "NiCp(NO)(g) + 320 Al(CH3)2Cl(g) → 0.41 Ni2Al3(s) + 0.023 Ni3Al4(s) + 0.1 NiAl3(s) + 3 AlCp(g) + 23 Al(CH3)3(g) + 25 AlH(CH3)2(g) + 52 Al(CH3)Cl2(g) + 0.3 AlCl3(g) + 210 AlCl(g) + 0.99 CH3CCH(g) + 5 C2H2(g) + 0.96 HCN(g) + 0.59 CO(g) + 11 H2(g) + 430 CH3(g) + 0.38 CH4(g) + 0.4 H2O(g)", "route": "One closed route along that cycle's net flows, for one unit of Ni2Al3. Others run beside it, so its net reaction needn't be the balance. On balance this route takes up no H2.", "net": {"reaction": "2 NiCp(NO)(g) + 10 Al(CH3)2Cl(g) → Ni2Al3(s) + 2 AlCp(g) + 5 Al(CH3)Cl2(g) + 2 HCN(g) + 2 CO(g) + 5 H2(g) + 11 CH3(g)", "electronic energy, and free energy at 200, 300 and 400 °C with each gas at 1 bar, in eV": {"rev-vdW-DF2": [21.81, 10.93, 9.09, 7.25], "r²SCAN+rVV10": [20.69, 9.81, 7.97, 6.13], "optB88-vdW": [21.49, 10.61, 8.77, 6.93], "RPBE": [20.59, 9.71, 7.87, 6.03]}, "agreement": "The functionals agree on the sign at 300 °C, where they differ by up to 1.22 eV, or 14% of its mean size.", "by_other_methods": {"about": "Enthalpy at 298 K, partly from measurement. The gases and the solid's free atoms are in each method, in Gaussians, with rev-vdW-DF2's vibrations. The atoms condense by their elements' measured enthalpies of sublimation (CRC Handbook, 2000), and a compound forms from its elements in rev-vdW-DF2. It has no spin–orbit coupling, whose lowering of a heavy atom would put deposition further downhill. No rate or simulation uses it. Against the tabulated enthalpies of 12 reductions of gaseous halides and oxides by H₂, the mean absolute error was 0.46 eV (20% of the mean size) in ωB97M-V, 0.55 (23%) in ωB97M(2) and 0.35 (15%) in CCSD(T). So ωB97M-V missed our pass mark (0.5 eV and 15%). On the 26 reactions by which the slabs' methods were checked, the mean absolute error was 0.72 eV (21% of the mean size) in ωB97M-V, 0.85 (25%) in ωB97M(2) and 0.32 (9.4%) in CCSD(T). On the 3 that burn ligands, the mean absolute error was 1.68 eV (2.7% of the mean size) in ωB97M-V, 1.68 (2.7%) in ωB97M(2) and 0.32 (2.1%) in CCSD(T) (on the 1 that gave a value). No scored case had Rh or Ir. The double hybrid ωB97M(2) can break down on Ni and Co complexes: it gives 4.0 eV for Ni(CO)4 → Ni + 4 CO, over twice CCSD(T)'s 1.9. No scored case had Co.", "enthalpy_at_25_°C_eV": {"CCSD(T)": 18.73, "ωB97M-V": 17.06, "ωB97M(2)": 20.47}}}, "doses": [{"dose": "NiCp(NO)", "sum": "2 NiCp(NO)(g) + 5 Al* → Ni2Al3(s) + 2 AlCp(g) + 2 N* + 2 O*", "steps": [{"step": "NiCp(NO)(g) → NiCp(NO)*", "times": "2", "rev-vdW-DF2": [-2.1, 0.0, 3.8, 3.8, 3.7], "r²SCAN+rVV10": [-2.5, 0.0, 3.8, 3.8, 3.7], "optB88-vdW": [-2.23, 0.0, 3.8, 3.8, 3.7], "RPBE": [-0.57, 0.0, 3.8, 3.8, 3.4]}, {"step": "NiCp(NO)* → Ni(Cp)* + NO*", "times": "2", "rev-vdW-DF2": [0.05, 0.6, 7.1, 8.2, 8.9], "r²SCAN+rVV10": [0.05, 0.63, 6.7, 7.8, 8.7], "optB88-vdW": [0.06, 0.61, 6.9, 8.0, 8.8], "RPBE": [0.17, 0.66, 6.5, 7.6, 8.5], "bonds_at_the_saddle": "Ni–N 2.65 Å", "log10_prefactor": 13.4}, {"step": "Ni(Cp)* → Ni* + (Cp)*", "times": "2", "rev-vdW-DF2": [1.39, 1.74, -5.3, -2.1, 0.1], "r²SCAN+rVV10": [1.48, 1.93, -7.4, -3.9, -1.4], "optB88-vdW": [1.47, 1.74, -5.3, -2.2, 0.0], "RPBE": [1.8, 2.07, -8.8, -5.1, -2.4], "bonds_at_the_saddle": "Ni–C 2.98 Å", "log10_prefactor": 13.1}, {"step": "NO* → N* + O*", "times": "2", "rev-vdW-DF2": [-2.55, 0.24, 10.4, 10.8, 11.1], "r²SCAN+rVV10": [-2.72, 0.28, 9.9, 10.4, 10.8], "optB88-vdW": [-2.67, 0.19, 10.9, 11.2, 11.5], "RPBE": [-2.45, 0.35, 9.1, 9.8, 10.2], "bonds_at_the_saddle": "N–O 1.76 Å", "log10_prefactor": 12.9}, {"step": "Ni* → Ni(s)", "times": "2", "reaction_energy_eV": {"rev-vdW-DF2": -0.96, "r²SCAN+rVV10": -1.2, "optB88-vdW": -0.92, "RPBE": -0.87}}, {"step": "1/3 Ni(s) + Al* → 1/3 NiAl3(s)", "times": "6", "reaction_energy_eV": {"rev-vdW-DF2": -0.74, "r²SCAN+rVV10": -0.82, "optB88-vdW": -0.7, "RPBE": -0.86}}, {"step": "2/3 NiAl3(s) → 1/3 Ni2Al3(s) + Al*", "times": "3", "reaction_energy_eV": {"rev-vdW-DF2": 0.25, "r²SCAN+rVV10": 0.31, "optB88-vdW": 0.19, "RPBE": 0.4}}, {"step": "Al(CH3)(Cp)* → Al(Cp)* + CH3*", "times": "2", "rev-vdW-DF2": [-0.1, 0.3, 8.5, 9.1, 9.5], "r²SCAN+rVV10": [-0.36, 0.26, 9.0, 9.5, 9.8], "optB88-vdW": [0.05, 0.34, 8.1, 8.8, 9.2], "RPBE": [-0.19, 0.28, 8.8, 9.3, 9.7], "bonds_at_the_saddle": "Al–C 2.56 Å", "log10_prefactor": 11.7}, {"step": "Al(Cp)* → AlCp(g)", "times": "2", "rev-vdW-DF2": [2.35, 2.35, -7.9, -3.7, -0.9], "r²SCAN+rVV10": [2.86, 2.86, -13.4, -8.3, -4.7], "optB88-vdW": [2.29, 2.29, -7.3, -3.2, -0.4], "RPBE": [1.71, 1.71, -1.1, 1.9, 3.9], "log10_prefactor": 16.9}, {"step": "Al* + CH3* → Al(CH3)*", "times": "2", "rev-vdW-DF2": [-1.26, 0.21, 10.9, 11.3, 11.6], "r²SCAN+rVV10": [-1.33, 0.36, 9.3, 10.0, 10.5], "optB88-vdW": [-1.33, 0.13, 11.7, 12.0, 12.1], "RPBE": [-1.63, 0.18, 11.2, 11.5, 11.8], "bonds_at_the_saddle": "Al–C 3.02 Å", "log10_prefactor": 13.1}, {"step": "Al(CH3)* + (Cp)* → Al(CH3)(Cp)*", "times": "2", "rev-vdW-DF2": [0.17, 0.34, 8.8, 9.4, 9.9], "r²SCAN+rVV10": [0.38, 0.42, 7.9, 8.7, 9.2], "optB88-vdW": [-0.02, 0.28, 9.3, 9.9, 10.3], "RPBE": [-0.1, 0.34, 8.7, 9.4, 9.8], "bonds_at_the_saddle": "Al–C 3.07 Å", "log10_prefactor": 12.4}]}, {"dose": "Al(CH3)2Cl", "sum": "10 Al(CH3)2Cl(g) + 2 N* + 2 O* → 5 Al(CH3)Cl2(g) + 5 Al* + 2 HCN(g) + 2 CO(g) + 5 H2(g) + 11 CH3(g)", "steps": [{"step": "Al(CH3)2Cl(g) → Al(CH3)2Cl*", "times": "10", "rev-vdW-DF2": [-1.16, 0.0, 4.7, 4.9, 4.8], "r²SCAN+rVV10": [-1.28, 0.0, 4.0, 4.8, 4.8], "optB88-vdW": [-1.21, 0.0, 4.5, 4.9, 4.8], "RPBE": [-0.26, 0.0, 2.6, 2.4, 2.2]}, {"step": "Al(CH3)2Cl* → Al(CH3)2* + Cl*", "times": "10", "rev-vdW-DF2": [0.18, 0.21, 10.9, 11.3, 11.5], "r²SCAN+rVV10": [0.05, 0.13, 11.8, 12.0, 12.1], "optB88-vdW": [0.27, 0.27, 10.3, 10.8, 11.1], "RPBE": [0.25, 0.31, 9.8, 10.4, 10.8], "bonds_at_the_saddle": "Al–Cl 3.52 Å", "log10_prefactor": 13.1}, {"step": "Al(CH3)2* → Al(CH3)* + CH3*", "times": "10", "rev-vdW-DF2": [0.25, 0.42, 7.2, 8.0, 8.5], "r²SCAN+rVV10": [0.08, 0.36, 7.8, 8.5, 8.9], "optB88-vdW": [0.37, 0.45, 6.8, 7.7, 8.2], "RPBE": [0.39, 0.56, 5.7, 6.7, 7.4], "bonds_at_the_saddle": "Al–C 3.01 Å", "log10_prefactor": 11.7}, {"step": "Al(CH3)* → Al* + CH3*", "times": "5", "rev-vdW-DF2": [1.26, 1.47, -3.4, -0.7, 1.2], "r²SCAN+rVV10": [1.33, 1.69, -5.6, -2.5, -0.4], "optB88-vdW": [1.33, 1.47, -3.3, -0.6, 1.3], "RPBE": [1.63, 1.81, -6.9, -3.6, -1.3], "bonds_at_the_saddle": "Al–C 3.02 Å", "log10_prefactor": 12.3}, {"step": "Al(CH3)* + Cl* → Al(CH3)Cl*", "times": "5", "note": "Its lowest proposed path had no saddle. Any further barrier is the height of a pose on that path over the lowest one.", "rev-vdW-DF2": [-0.4, 0.0, 13.0, 13.1, 13.1], "r²SCAN+rVV10": [-0.31, 0.03, 13.0, 13.1, 13.1], "optB88-vdW": [-0.45, 0.0, 13.0, 13.1, 13.1], "RPBE": [-0.49, 0.02, 13.0, 13.1, 13.1], "log10_prefactor": 13.1}, {"step": "Al(CH3)Cl* + Cl* → Al(CH3)Cl2*", "times": "5", "rev-vdW-DF2": [-0.27, 0.1, 11.2, 11.4, 11.6], "r²SCAN+rVV10": [-0.16, 0.18, 10.4, 10.8, 11.0], "optB88-vdW": [-0.36, 0.08, 11.4, 11.6, 11.7], "RPBE": [-0.37, 0.14, 10.8, 11.0, 11.2], "bonds_at_the_saddle": "Al–Cl 2.62 Å", "log10_prefactor": 12.3}, {"step": "Al(CH3)Cl2* → Al(CH3)Cl2(g)", "times": "5", "rev-vdW-DF2": [1.54, 1.54, 1.4, 4.1, 6.0], "r²SCAN+rVV10": [1.68, 1.68, -0.1, 2.9, 4.9], "optB88-vdW": [1.58, 1.58, 1.0, 3.7, 5.6], "RPBE": [0.63, 0.63, 11.2, 12.1, 12.8], "log10_prefactor": 17.6}, {"step": "CH3* → CH2* + H*", "times": "4", "rev-vdW-DF2": [0.4, 0.87, 5.1, 6.5, 7.5], "r²SCAN+rVV10": [0.36, 0.89, 5.0, 6.4, 7.5], "optB88-vdW": [0.43, 0.92, 4.6, 6.1, 7.2], "RPBE": [0.53, 0.96, 4.2, 5.8, 6.9], "bonds_at_the_saddle": "C–H 1.88 Å", "log10_prefactor": 14.2}, {"step": "CH2* → CH* + H*", "times": "4", "rev-vdW-DF2": [-0.35, 0.29, 10.6, 11.1, 11.4], "r²SCAN+rVV10": [-0.42, 0.27, 10.8, 11.2, 11.5], "optB88-vdW": [-0.31, 0.34, 10.1, 10.6, 11.0], "RPBE": [-0.32, 0.3, 10.5, 11.0, 11.3], "bonds_at_the_saddle": "C–H 1.61 Å", "log10_prefactor": 13.6}, {"step": "CH3* → CH3(g)", "times": "11", "rev-vdW-DF2": [1.69, 1.69, -0.5, 2.4, 4.4], "r²SCAN+rVV10": [1.69, 1.69, -0.6, 2.4, 4.4], "optB88-vdW": [1.59, 1.59, 0.5, 3.3, 5.2], "RPBE": [1.12, 1.12, 5.5, 7.4, 8.7], "log10_prefactor": 17.2}, {"step": "CH* → C* + H*", "times": "4", "rev-vdW-DF2": [0.27, 1.14, 2.3, 4.2, 5.6], "r²SCAN+rVV10": [0.14, 1.1, 2.8, 4.7, 6.0], "optB88-vdW": [0.32, 1.2, 1.7, 3.8, 5.2], "RPBE": [0.41, 1.28, 0.9, 3.1, 4.6], "bonds_at_the_saddle": "C–H 1.72 Å", "log10_prefactor": 14.3}, {"step": "C* + N* → CN*", "times": "2", "rev-vdW-DF2": [-0.17, 1.73, -5.2, -2.0, 0.3], "r²SCAN+rVV10": [-0.13, 1.91, -7.2, -3.6, -1.1], "optB88-vdW": [-0.14, 1.73, -5.2, -2.0, 0.2], "RPBE": [-0.37, 1.63, -4.1, -1.1, 1.0], "bonds_at_the_saddle": "C–N 2.01 Å", "log10_prefactor": 13.2}, {"step": "CN* + H* → HCN*", "times": "2", "rev-vdW-DF2": [0.02, 1.04, 1.9, 3.8, 5.2], "r²SCAN+rVV10": [0.13, 1.22, -0.1, 2.2, 3.8], "optB88-vdW": [0.0, 1.04, 1.8, 3.7, 5.1], "RPBE": [-0.01, 1.07, 1.5, 3.5, 4.9], "bonds_at_the_saddle": "C–H 1.45 Å", "log10_prefactor": 12.9}, {"step": "HCN* → HCN(g)", "times": "2", "rev-vdW-DF2": [1.23, 1.23, 4.2, 6.4, 7.9], "r²SCAN+rVV10": [1.52, 1.52, 1.1, 3.8, 5.7], "optB88-vdW": [1.16, 1.16, 4.9, 7.0, 8.4], "RPBE": [0.42, 0.42, 12.9, 13.1, 13.1], "log10_prefactor": 17.2}, {"step": "C* + O* → CO*", "times": "2", "rev-vdW-DF2": [0.24, 1.81, -5.9, -2.6, -0.2], "r²SCAN+rVV10": [0.36, 1.94, -7.3, -3.7, -1.2], "optB88-vdW": [0.36, 1.89, -6.8, -3.3, -0.8], "RPBE": [-0.26, 1.78, -5.6, -2.3, 0.0], "bonds_at_the_saddle": "C–O 1.81 Å", "log10_prefactor": 13.3}, {"step": "CO* → CO(g)", "times": "2", "rev-vdW-DF2": [1.29, 1.29, 2.7, 4.9, 6.4], "r²SCAN+rVV10": [1.47, 1.47, 0.7, 3.3, 5.0], "optB88-vdW": [1.23, 1.23, 3.2, 5.3, 6.8], "RPBE": [0.92, 0.92, 6.5, 8.0, 9.1], "log10_prefactor": 16.2}, {"step": "2 H* → H2*", "times": "5", "note": "Its top is the highest of several saddles.", "rev-vdW-DF2": [0.57, 0.78, 5.4, 6.9, 7.9], "r²SCAN+rVV10": [0.86, 0.87, 4.4, 6.1, 7.3], "optB88-vdW": [0.44, 0.78, 5.5, 7.0, 8.0], "RPBE": [0.36, 0.74, 5.8, 7.3, 8.3], "bonds_at_the_saddle": "H–H 1.26 Å", "log10_prefactor": 13.8}, {"step": "H2* → H2(g)", "times": "5", "rev-vdW-DF2": [0.04, 0.04, 11.8, 11.7, 11.6], "r²SCAN+rVV10": [0.04, 0.04, 11.8, 11.7, 11.6], "optB88-vdW": [0.05, 0.05, 11.6, 11.6, 11.5], "RPBE": [-0.01, 0.0, 12.3, 12.1, 11.9], "log10_prefactor": 12.0}]}]}, "competing_reactions": {"fastest_steps_of_each_reactant_and_ligand": {"NiCp(NO)*": [{"step": "NiCp(NO)* → Ni(Cp)* + NO*", "values": "as above"}, {"step": "NiCp(NO)* → Ni(cyclo[CCHCHCHCH])(NO)* + H*", "rev-vdW-DF2": [0.67, 1.54, -2.0, 0.6, 2.4], "r²SCAN+rVV10": [0.65, 1.52, -1.8, 0.7, 2.5], "optB88-vdW": [0.72, 1.66, -3.3, -0.5, 1.4], "RPBE": [0.89, 1.88, -5.6, -2.4, -0.2], "bonds_at_the_saddle": "C–H 1.69 Å", "log10_prefactor": 14.1}, {"step": "NiCp(NO)* → NiCp(NO)(g)", "rev-vdW-DF2": [2.1, 2.1, -4.4, -0.6, 2.1], "r²SCAN+rVV10": [2.5, 2.5, -8.6, -4.1, -0.9], "optB88-vdW": [2.23, 2.23, -5.7, -1.7, 1.1], "RPBE": [0.57, 0.57, 11.9, 12.9, 13.1], "log10_prefactor": 17.9}], "Al(CH3)2Cl*": [{"step": "Al(CH3)2Cl* → Al(CH3)2* + Cl*", "values": "as above"}, {"step": "Al(CH3)2Cl* → Al(CH3)Cl* + CH3*", "rev-vdW-DF2": [0.03, 0.27, 9.7, 10.2, 10.6], "r²SCAN+rVV10": [-0.17, 0.26, 9.8, 10.3, 10.6], "optB88-vdW": [0.18, 0.29, 9.5, 10.0, 10.4], "RPBE": [0.16, 0.32, 9.2, 9.8, 10.2], "bonds_at_the_saddle": "Al–C 2.88 Å", "log10_prefactor": 12.6}, {"step": "Al(CH3)2Cl* → Al(CH3)2Cl(g)", "rev-vdW-DF2": [1.16, 1.16, 5.7, 7.7, 9.0], "r²SCAN+rVV10": [1.28, 1.28, 4.4, 6.6, 8.1], "optB88-vdW": [1.21, 1.21, 5.1, 7.2, 8.6], "RPBE": [0.26, 0.26, 13.0, 13.1, 13.1], "log10_prefactor": 17.9}], "H2*": [{"step": "H2* → H2(g)", "values": "as above"}, {"step": "H2* → 2 H*", "note": "Its top is the highest of several saddles.", "rev-vdW-DF2": [-0.57, 0.21, 8.8, 9.0, 9.2], "r²SCAN+rVV10": [-0.86, 0.01, 10.9, 10.8, 10.7], "optB88-vdW": [-0.44, 0.33, 7.5, 8.0, 8.3], "RPBE": [-0.36, 0.38, 6.9, 7.5, 7.9], "bonds_at_the_saddle": "H–H 1.26 Å", "log10_prefactor": 10.9}], "(Cp)*": [{"step": "(Cp)* → cyclo[CCHCHCHCH]* + H*", "rev-vdW-DF2": [0.32, 1.06, 4.3, 6.1, 7.4], "r²SCAN+rVV10": [0.31, 1.13, 3.6, 5.5, 6.9], "optB88-vdW": [0.28, 1.0, 5.0, 6.7, 7.9], "RPBE": [0.35, 0.89, 6.2, 7.7, 8.7], "bonds_at_the_saddle": "C–H 1.81 Å", "log10_prefactor": 15.5}], "NO*": [{"step": "NO* → N* + O*", "values": "as above"}, {"step": "NO* → NO(g)", "rev-vdW-DF2": [2.03, 2.03, -4.4, -0.8, 1.8], "r²SCAN+rVV10": [2.14, 2.14, -5.6, -1.7, 1.0], "optB88-vdW": [2.07, 2.07, -4.8, -1.1, 1.5], "RPBE": [1.06, 1.06, 5.9, 7.8, 9.1], "log10_prefactor": 17.1}], "CH3*": [{"step": "CH3* → CH2* + H*", "values": "as above"}, {"step": "CH3* → CH3(g)", "values": "as above"}]}, "the_precursor_alone": {"about": "One dose and purge of the precursor on the clean face at 400 °C, in rev-vdW-DF2's simulation.", "gases_given_off_less_taken_up_per_nm2": {"H2(g)": 2.7, "NiCp(NO)(g)": -2.4, "N2(g)": 0.02, "HCN(g)": 0.0098, "CpH(g)": 0.0068}, "left_on_each_nm2": {"O*": 2.4, "N*": 2.3, "CCHCHCHC*": 1.4, "CCHCHCC*": 0.76, "cyclo[CCCHCHCH]*": 0.19}, "one_of_its_routes": "3/2 NiAl(s) + NiCp(NO)(g) → 1/2 Ni5Al3(s) + CCHCHCHC* + H2(g) + N* + O*", "steps": [{"step": "NiCp(NO)(g) → NiCp(NO)*", "values": "as above"}, {"step": "NiCp(NO)* → Ni(Cp)* + NO*", "values": "as above"}, {"step": "Ni(Cp)* → Ni* + (Cp)*", "values": "as above"}, {"step": "(Cp)* → cyclo[CCHCHCHCH]* + H*", "values": "as above"}, {"step": "cyclo[CCHCHCHCH]* → cyclo[CCCHCHCH]* + H*", "rev-vdW-DF2": [0.14, 0.7, 6.8, 8.0, 8.8], "r²SCAN+rVV10": [0.0, 0.71, 6.7, 7.9, 8.7], "optB88-vdW": [0.15, 0.69, 6.9, 8.0, 8.8], "RPBE": [0.01, 0.66, 7.3, 8.3, 9.1], "bonds_at_the_saddle": "C–H 1.69 Å", "log10_prefactor": 14.1}, {"step": "cyclo[CCCHCHCH]* → CCHCHCHC*", "rev-vdW-DF2": [-0.09, 0.7, 6.0, 7.2, 8.1], "r²SCAN+rVV10": [-0.18, 0.76, 5.3, 6.7, 7.6], "optB88-vdW": [-0.06, 0.7, 6.0, 7.3, 8.1], "RPBE": [-0.02, 0.78, 5.2, 6.6, 7.5], "bonds_at_the_saddle": "C–C 2.06 Å", "log10_prefactor": 13.4}, {"step": "NO* → N* + O*", "values": "as above"}, {"step": "2 H* → H2*", "values": "as above"}, {"step": "H2* → H2(g)", "values": "as above"}, {"step": "Ni* → Ni(s)", "values": "as above"}, {"step": "5/2 NiAl(s) → 1/2 Ni5Al3(s) + Al*", "times": "3/5", "reaction_energy_eV": {"rev-vdW-DF2": 1.19, "r²SCAN+rVV10": 1.42, "optB88-vdW": 1.12, "RPBE": 1.33}}, {"step": "2/3 Ni(s) + Al* → 1/3 Ni2Al3(s)", "times": "3/2", "reaction_energy_eV": {"rev-vdW-DF2": -1.22, "r²SCAN+rVV10": -1.33, "optB88-vdW": -1.2, "RPBE": -1.33}}, {"step": "5/9 Ni2Al3(s) → 2/9 Ni5Al3(s) + Al*", "times": "9/10", "reaction_energy_eV": {"rev-vdW-DF2": 0.91, "r²SCAN+rVV10": 1.05, "optB88-vdW": 0.9, "RPBE": 1.02}}]}, "by_thermodynamics": {"about": "Each reactant's most favourable overall reaction by itself or with the film, whatever its rate, among the calculated solids and this network's gases, by rev-vdW-DF2's free energy at 300 °C.", "NiCp(NO)": {"reaction": "17/3 NiAl(s) + NiCp(NO)(g) → 4/3 Ni5Al3(s) + 1/3 Al2O3(s) + AlN(s) + 15/4 C(s) + 5/4 CH4(g)", "electronic energy, and free energy at 200, 300 and 400 °C with each gas at 1 bar, in eV": {"rev-vdW-DF2": [-9.3, -8.93, -8.85, -8.76], "r²SCAN+rVV10": [-9.83, -9.46, -9.38, -9.3], "optB88-vdW": [-9.89, -9.52, -9.44, -9.35], "RPBE": [-7.26, -6.89, -6.81, -6.72]}, "agreement": "The functionals agree on the sign at 300 °C, where they differ by up to 2.63 eV, or 31% of its mean size."}, "Al(CH3)2Cl": {"reaction": "4/3 NiAl(s) + Al(CH3)2Cl(g) → 2/3 Ni2Al3(s) + 1/3 AlCl3(s) + 1/2 C(s) + 3/2 CH4(g)", "electronic energy, and free energy at 200, 300 and 400 °C with each gas at 1 bar, in eV": {"rev-vdW-DF2": [-1.4, -1.21, -1.17, -1.13], "r²SCAN+rVV10": [-1.47, -1.28, -1.24, -1.2], "optB88-vdW": [-1.41, -1.22, -1.18, -1.15], "RPBE": [-0.9, -0.7, -0.67, -0.63]}, "agreement": "The functionals agree on the sign at 300 °C, where they differ by up to 0.57 eV, or 54% of its mean size."}, "H2": "none"}, "decomposition_in_the_gas": {"method": "Single points in Gaussian bases in our DFT code, on PBE0-D3(BJ) structures, for the single steps that a search with the learned potential OrbMol-v2 found likeliest. Saddles have transition-state theory's rates, and bonds that break without one a ceiling, from rejoining at every collision. The rates are for 10 Pa of the vapour in 100 Pa of N2, and are forward ones alone, so less is lost where the products rejoin. Surfaces, chains and routes of several steps aren't counted, and can be far faster. Against 5 measured rates of silanes' and aluminium alkyls' eliminations at high pressure, the rates were off by a mean factor of 18.1 in ωB97M-V, 19.8 in PBE0-D3(BJ) and 86.0 in r²SCAN-D4. As free-energy barriers, in ωB97M-V, 8 differences between them of over 0.2 eV (0.68 on average) were 29% off, and 100% had the right sign. So ωB97M-V missed our pass mark (tenfold, with differences under 50% off and 85% right in sign). No transition metal's rate was checked, nor the slowing at low pressure. These rates aren't in the simulation.", "NiCp(NO)": {"fastest_at_400_°C": "NiCp(NO) → NiCp + NO", "doubts": ["Some of these results are doubtful; see the notes after them."], "log10 of a ceiling on the calculated channels' forward rate per second at 200, 300 and 400 °C": {"ωB97M-V": [-5.5, -1.3, 1.3], "PBE0-D3(BJ)": [-10.2, -5.0, -1.4], "r²SCAN-D4": [-22.2, -14.8, -9.7], "ωB97M(2)": [-17.9, -11.3, -6.7], "CCSD(T)": [-17.3, -10.8, -6.3]}, "notes_on_the_results": {"doubts": ["ωB97M-V's energy of NiCp(NO) → NiCp + NO is 108 kJ/mol below CCSD(T)'s 351 (both electronic), so the main value is unsure."]}}, "Al(CH3)2Cl": {"fastest_at_400_°C": "Al(CH3)2Cl → Al(CH3)Cl + CH3", "doubts": ["Some of these results are doubtful; see the notes after them."], "log10 of a ceiling on the calculated channels' forward rate per second at 200, 300 and 400 °C": {"ωB97M-V": [-21.8, -14.8, -9.9], "PBE0-D3(BJ)": [-19.4, -12.7, -8.2], "r²SCAN-D4": [-18.0, -11.5, -7.2], "ωB97M(2)": [-21.3, -14.4, -9.6], "CCSD(T)": [-20.6, -13.8, -9.1]}, "notes_on_the_results": {"doubts": ["The splitting of Al2(CH3)4Cl2 isn't counted as decomposition. In ωB97M-V, 0.942% of the formula units in 10 Pa are single Al(CH3)2Cl at 100 °C, and 100% at 400 °C. The total lacks their reactions with each other, and the oligomers' own channels."]}}, "H2": {"fastest_at_400_°C": "H2 → 2 H", "log10 of a ceiling on the calculated channels' forward rate per second at 200, 300 and 400 °C": {"ωB97M-V": [-39.8, -31.6, -25.8], "PBE0-D3(BJ)": [-38.0, -30.1, -24.5], "r²SCAN-D4": [-39.4, -31.3, -25.6], "ωB97M(2)": [-39.8, -31.6, -25.8], "CCSD(T)": [-40.2, -31.9, -26.1]}}}}, "simulated_growth": {"about": "Simulated every 25 °C. Growth is the metal's atoms a nm² in the last cycle, and counts from 0.15. It's unlimited, as in chemical vapour deposition, if it's over 30 or if a dose of the precursor by itself still deposits over a quarter as much after 200 to 1,900 s of it, on the shared steps, which lack any traps or routes that this cycle's add. That deposit may then still be changing, by tenfold or more. What one reactant deposits otherwise is named at about that share, and etching is a net loss of the metal. Such rates assume an endless supply of gas. Self-limited growth needn't be saturated, since the cycle may clear the residues that stop a reactant by itself. A window is where growth is self-limited, the metal's share of the deposit is within 9 at.% of the film's, the precursor doesn't go on depositing with its residues, and no foreign solid is named. One is named only if it's favoured at the end of every dose (in unlimited growth, of the precursor's), among the elements and the incomplete set of compounds, nearly all binary, that were calculated. The face also has to hold over one atom a nm² of each of its foreign elements, even if only in whole ligands, so a solid may be favoured within a window too. Of several, the one that gains most for each of its atoms is named, though another may be more stable. All four functionals put every checked deposition from a halide, a carbonyl or RuO4 too far uphill, by about half of its enthalpy's mean size, so a lack of growth, or etching, may be false even where they agree.", "doubt": "The precursor's carbon has no sink in the model's main runs, so any that stays shuts the face, and limits the growth by assumption. A lack of deposition by the precursor alone, or a window's upper end, is therefore no sign that it's stable. In the other limit, if its carbon can also become graphite with no barrier, which may be too easy, the precursor alone still stops up to 650 °C in rev-vdW-DF2. Other residues, or fragments that don't reach bare C, can still shut the face, so that is no sign of stability either. Near or below the simulated amounts of O*, DFT's layers rebuild the face or react, so their saturation is unsure, and a real face may go on reacting.", "rev-vdW-DF2": {"outcomes": {"50 to 175 °C": "no growth of NiAl, with solid AlN favoured", "200 to 400 °C": "no growth of NiAl, with solid Al2O3 favoured", "425 to 475 °C": "self-limited growth, off the film's composition, with solid Al2O3 favoured", "500 to 550 °C": "self-limited growth, off the film's composition, with solid Al2O3 favoured; a dose converts or removes nearly all of the main solid within reach, so the amounts may depend on that assumed depth", "575 to 650 °C": "self-limited growth, off the film's composition"}, "°C": [100, 150, 200, 250, 300, 350, 400], "Ni in a cycle": [0, 0, 0, 0.023, 0.019, 0.02, 0.081], "Al in a cycle": [0, 0, 0.0099, 0.034, 0.031, 0.033, 0.14], "Ni from the precursor alone, with no sink for its carbon": [0, 0, 0, 0, 0.024, 0, 0], "Ni from the precursor alone, if its residues can form solids, and its carbon graphite, with no barrier": [0, 0, 0, 0, 0.024, 0, 0.023], "still_changing_in_the_last_cycle": "225 and 275 to 375 °C", "earlier_cycles_that_did_grow_where_the_last_doesn't,_if_ten_or_more": {"300 °C": 22, "325 °C": 19, "350 °C": 17, "375 °C": 16, "400 °C": 18}, "C left in broken ligands by its first dose": [0, 0, 0, 0.023, 0.61, 6.8, 12], "at_400_°C_where_the_cycles_give_no_growth": {"left_on_each_nm2": {"Al*": 13, "O*": 11, "Al(CH3)*": 6.3}, "most_limiting_step": "OH* + H* → H2O*, in the dose and purge of H2. Its barrier on the bare face is 1.05 eV. Made ten times faster both ways, it raises the growth a few cycles later from 0.081 to 0.18, the most of 55 tried that pile up no residue. Over the last 20 of 200 more cycles the mean growth is 0.25 with that haste, and 0.081 without."}}, "r²SCAN+rVV10": {"outcomes": {"50 to 175 °C": "no growth of NiAl, with solid AlN favoured", "200 to 300 °C": "no growth of NiAl, with solid Al2O3 favoured", "325 °C": "no growth of NiAl, with solid Al2O3 favoured; the co-reactant by itself, from the clean face, goes on depositing its own metal", "350 to 425 °C": "the cycles deposit an excess of the co-reactant's metal, with solid Al2O3 favoured; the co-reactant by itself, from the clean face, goes on depositing its own metal", "450 °C": "the cycles deposit an excess of the co-reactant's metal, with solid Al2O3 favoured", "475 to 575 °C": "the cycles deposit an excess of the co-reactant's metal, off the film's composition, with solid Al2O3 favoured", "600 to 650 °C": "the cycles deposit an excess of the co-reactant's metal, off the film's composition"}, "°C": [100, 150, 200, 250, 300, 350, 400], "Ni in a cycle": [0, 0, 0, 0, 0.048, 0, 0.026], "Al in a cycle": [0, 0, 0.012, 0.015, 0.17, 1.3, 9.6], "Ni from the precursor alone, with no sink for its carbon": [0, 0, 0, 0, 0.017, 0, 0], "Ni from the precursor alone, if its residues can form solids, and its carbon graphite, with no barrier": [0, 0, 0, 0, 0.017, 0, 0.018], "atoms from Al(CH3)2Cl alone, in one dose after a long exposure of the clean face": [0, 0, 0.021, 0.0097, 0.076, 0.42, 1.7], "still_changing_in_the_last_cycle": "300 to 325 °C", "earlier_cycles_that_did_grow_where_the_last_doesn't,_if_ten_or_more": {"325 °C": 31}, "C left in broken ligands by its first dose": [0, 0, 0, 0, 0.11, 1.9, 11], "at_325_°C_where_the_cycles_give_no_growth": {"left_on_each_nm2": {"Al*": 13, "O*": 13, "Al(CH3)*": 7.0, "AlCl*": 0.76}, "most_limiting_step": "None was found within a few cycles, but making OH* + H* → H2O* ten times faster both ways helps later. Over the last 20 of 200 more cycles the mean growth is 0.015 with that haste, and 0.0021 without. No other step was followed so long."}}, "optB88-vdW": {"outcomes": {"50 to 300 °C": "no growth of NiAl, with solid AlN favoured", "325 to 475 °C": "no growth of NiAl, with solid Al2O3 favoured", "500 °C": "self-limited growth, off the film's composition, with solid Al2O3 favoured", "525 to 600 °C": "self-limited growth, off the film's composition, with solid Al2O3 favoured; a dose converts or removes nearly all of the main solid within reach, so the amounts may depend on that assumed depth", "625 °C": "self-limited growth, off the film's composition, with solid Al2O3 favoured", "650 °C": "self-limited growth, off the film's composition"}, "°C": [100, 150, 200, 250, 300, 350, 400], "Ni in a cycle": [0, 0, 0, 0.018, 0.034, 0.0062, 0.0058], "Al in a cycle": [0, 0, 0, 0.036, 0.051, 0.011, 0.011], "Ni from the precursor alone, with no sink for its carbon": [0, 0, 0, 0, 0.029, 0, 0.0058], "Ni from the precursor alone, if its residues can form solids, and its carbon graphite, with no barrier": [0, 0, 0, 0, 0.029, 0, 0.0092], "still_changing_in_the_last_cycle": "200 and 250 to 375 °C", "earlier_cycles_that_did_grow_where_the_last_doesn't,_if_ten_or_more": {"300 °C": 14, "325 °C": 15, "350 °C": 22, "375 °C": 19, "400 °C": 14}, "C left in broken ligands by its first dose": [0, 0, 0, 0.02, 0.53, 6.2, 12], "at_400_°C_where_the_cycles_give_no_growth": {"left_on_each_nm2": {"Al*": 13, "O*": 13, "Al(CH3)*": 6.3}, "most_limiting_step": "C* + O* → CO*, in the dose and purge of Al(CH3)2Cl. Its barrier on the bare face is 1.89 eV. Made ten times faster both ways, it raises the growth a few cycles later from 0.0056 to 0.012, the most of 53 tried that pile up no residue. Over the last 20 of 200 more cycles the mean growth is 0.025 with that haste, and 0.0052 without."}}, "RPBE": {"outcomes": {"50 to 175 °C": "no growth of NiAl, with solid C favoured", "200 to 450 °C": "no growth of NiAl, with solid Al2O3 favoured", "475 to 525 °C": "self-limited growth, with solid Al2O3 favoured", "550 to 650 °C": "self-limited growth"}, "°C": [100, 150, 200, 250, 300, 350, 400], "Ni in a cycle": [0, 0, 0, 0, 0, 0.035, 0.038], "Al in a cycle": [0, 0, 0.0067, 0, 0, 0.05, 0.056], "Ni from the precursor alone, with no sink for its carbon": [0, 0, 0, 0, 0, 0.013, 0.014], "Ni from the precursor alone, if its residues can form solids, and its carbon graphite, with no barrier": [0, 0, 0, 0, 0, 0.013, 0.017], "still_changing_in_the_last_cycle": "225 and 375 to 450 °C", "earlier_cycles_that_did_grow_where_the_last_doesn't,_if_ten_or_more": {"400 °C": 24}, "C left in broken ligands by its first dose": [0, 0, 0, 0, 0, 0.025, 0.37], "at_400_°C_where_the_cycles_give_no_growth": {"left_on_each_nm2": {"O*": 8.0, "Al*": 6.7, "Al(CH3)*": 0.98}, "most_limiting_step": "NiCp(NO)* → Ni(Cp)* + NO*, in the dose and purge of NiCp(NO). Its barrier on the bare face is 0.66 eV. Made ten times faster both ways, it raises the growth a few cycles later from 0.035 to 0.071, the most of 3 tried that pile up no residue. Over the last 20 of 200 more cycles the mean growth is 0.031 with that haste, and 0.018 without."}}, "rev-vdW-DF2, if every adsorbate crowds every other": {"50 to 300 °C": "no growth of NiAl, with solid AlN favoured", "325 to 475 °C": "no growth of NiAl, with solid Al2O3 favoured", "500 to 625 °C": "self-limited growth, off the film's composition, with solid Al2O3 favoured", "650 °C": "self-limited growth"}, "rev-vdW-DF2, if a metal atom can join or leave the film with one halogen, as at a kink": {"50 to 175 °C": "no growth of NiAl, with solid AlN favoured", "200 to 400 °C": "no growth of NiAl, with solid Al2O3 favoured", "425 to 475 °C": "self-limited growth, off the film's composition, with solid Al2O3 favoured", "500 to 550 °C": "self-limited growth, off the film's composition, with solid Al2O3 favoured; a dose converts or removes nearly all of the main solid within reach, so the amounts may depend on that assumed depth", "575 to 650 °C": "self-limited growth, off the film's composition"}}, "one_simulated_cycle": {"about": "Cycle 99 of rev-vdW-DF2's simulation at 425 °C, on each nm². Only the largest amounts are given.", "doses": [{"dose": "NiCp(NO)", "gases_given_off_less_taken_up": {"NiCp(NO)(g)": -0.19, "AlCp(g)": 0.15, "H2(g)": 0.064, "CH3(g)": 0.041, "HCN(g)": 0.0075}, "left_after_its_purge": {"Al*": 13, "O*": 11, "Al(CH3)*": 6.2, "N*": 0.17}, "change_in_solids": {"NiAl3(s)": -0.24, "Ni2Al3(s)": 0.19}}, {"dose": "Al(CH3)2Cl", "gases_given_off_less_taken_up": {"CH3(g)": 82, "Al(CH3)2Cl(g)": -59, "AlCl(g)": 40, "Al(CH3)Cl2(g)": 9.8, "AlH(CH3)2(g)": 4.8, "Al(CH3)3(g)": 4.3, "H2(g)": 3.2}, "left_after_its_purge": {"Al*": 13, "O*": 11, "Al(CH3)*": 6.4, "CCHCHCC*": 0.59}, "change_in_solids": {"NiAl3(s)": 0.42, "Ni2Al3(s)": -0.19}}, {"dose": "H2", "gases_given_off_less_taken_up": {"H2(g)": -1.1, "AlCp(g)": 0.42, "C2H2(g)": 0.19, "CH3CCH(g)": 0.19, "CH3(g)": 0.084, "H2O(g)": 0.075, "CH4(g)": 0.066}, "left_after_its_purge": {"Al*": 13, "O*": 11, "Al(CH3)*": 6.2}, "change_in_solids": {"NiAl3(s)": -0.16, "Ni2Al3(s)": 0.077}}]}, "simulated_window_up_to_400_°C": {"rev-vdW-DF2": "none", "r²SCAN+rVV10": "none", "optB88-vdW": "none", "RPBE": "none", "agreement": "No functional has one.", "rev-vdW-DF2, if every adsorbate crowds every other": "none", "rev-vdW-DF2, if a metal atom can join or leave the film with one halogen, as at a kink": "none"}}